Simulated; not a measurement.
{"formula": "MnNiAl2", "space_group": "P4/mmm", "property": "plasma frequency and Fermi velocity", "method": {"name": "r²SCAN", "program": "The DFT code and BoltzTraP2 26.3.1", "known_error": "In our tests on 28 metals, its plasma frequencies missed the measured ones by 13% in the median and were mostly too high, most of all in the magnets Fe and FeSn, at 1.7 and 2.6 times the measured."}, "notes": ["BoltzTraP2 interpolated the bands from 360 irreducible k-points. The sums over the Fermi surface are at 300 K, without spin–orbit coupling. The plasma frequency is Drude's, unscreened. All electrons are taken to have one mean free path λ, which isn't calculated. Correlations that make electrons heavier are left out.", "These are the figures of the magnetic order that is given, and can change much with that order.", "The remaining notes are on the crystal's structure and ground state.", "r²SCAN can give a metal moments that are too large, or that the real one lacks, and can choose the wrong order."], "values": {"plasma_frequency_eV": 5.43, "rms_fermi_velocity_1e5_m_per_s": 5.62, "resistivity_times_mean_free_path_1e-16_ohm_m2": 10.2, "lowest_plasma_frequency_eV": 4.95, "highest_plasma_frequency_eV": 6.27, "resistivity_times_mean_free_path_along_best_axis_1e-16_ohm_m2": 9.65, "resistivity_times_mean_free_path_along_worst_axis_1e-16_ohm_m2": 10.5, "spin_polarisation_of_current_percent": 31}, "structure": {"cell": {"a": 2.796, "c": 6.497}, "sites": [["Mn", "1a", 0, 0, 0], ["Ni", "1b", 0, 0, 0.5], ["Al", "2h", 0.5, 0.5, 0.2702]], "relaxed_in": "r²SCAN", "starting_structure": "a calculated one from the Materials Project"}, "ground_state": {"method": "r²SCAN", "program": "dft", "energy_above_hull_meV_per_atom": 9, "magnetic_order": "ferromagnetic"}, "notes_on_the_results": {"notes": ["The plasma frequency is 4.95 eV in the ab plane and 6.27 along c, with a root mean square of 5.43.", "The resistivity times λ is 10.5 × 10⁻¹⁶ Ω m² in the ab plane and 9.65 along c, with a harmonic mean of 10.2.", "The mean plasma frequency is 4.39 eV for the majority spin and 3.20 eV for the minority spin, which add in squares. In these sums the two spins have 0.24 and 0.21 states per eV and atom, with root-mean-square velocities of 6.20 and 4.85 × 10⁵ m/s. With one relaxation time, the current's spin polarisation is 31%, in favour of the majority spin."]}, "run_times": {"this_property": ["r²SCAN single point with band energies, 3 runs (4 atoms, 4,332 k-points, spin-polarised): from 9 s (bands at 320 k-points) to 10 s (bands at 360 k-points) on 16 vCPUs (AMD EPYC), summing to 29 s.", "BoltzTraP2, band interpolation and Boltzmann transport, 2 runs (4 atoms): 16 s (6 bands, 360 irreducible k-points) and 17 s (7 bands, 147 irreducible k-points) on 4 vCPUs (AMD EPYC).", "Together these used 9.9 vCPU-minutes."]}}